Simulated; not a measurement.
{"material": "amorphous Si₀.₇Mg₀.₃O₁.₇ on GaN", "family": "amorphous insulators on GaN and silicon carbide", "design": {"channel": "GaN", "host": "Si", "guest": "Mg", "share": 0.3, "nitrogen": 0}, "what": "one cell of amorphous Si₀.₇Mg₀.₃O₁.₇", "formula": "Mg13O75Si31", "method": "Quenched from the melt with the learned potential PET-MAD, which also gave the vibrations, and relaxed with its cell in r²SCAN (our DFT code). The gap with vibrations is from one snapshot, so its difference from the gap at rest is noisy. A gap is at Γ. It passes over one filled level for every 20 anions, and up to as many empty ones that are spread over fewer than ten atoms. The optical permittivity is from r²SCAN in VASP.", "check_against_measurements": {"summary": "Barriers for holes were compared with 18 photoemission values from three groups, mostly of simple oxides on GaN. A change of insulator within one group's values was 0.63 eV off, against 1.03 eV for predicting no change, but among the metal oxides alone it was hardly better than predicting no change. Barriers for electrons failed the same check (1.6 eV off, no better than no change), and oxynitrides, the interface's own dipole and the other properties are unchecked.", "properties": {"barrier for holes": {"bar": "missed, with an error in a change of 0.63 eV, where 0.5 was allowed and predicting no change gives 1.03", "least_change_taken_as_resolved": "0.65 eV"}}, "failed": {"barrier for electrons": "an error in a change of 1.63 eV, against a bar of 0.50 and 1.60 for predicting no change"}}, "known_limit": "Against 12 measured cases on GaN and SiC, ten of this method's conduction edges were within about 0.8 eV, as often high as low. MgO's was about 3 eV too low, and that of an oxide of Al and Ti 1.5 eV too high. So a change in the barrier for electrons between insulators was no better than predicting none.", "caveats": ["By our own rule, a cell is partly crystallised if its cations' strongest Bragg peak is over half a perfect crystal's. Glassy ones have 0.15 to 0.4 of it, and some lie between.", "The hybrid's gaps of these glasses can miss those of real films by about 2 eV either way. Silica's is 9.9 eV against a measured 8.9 (Afanas'ev and Stesmans, 2000), and MgO's barriers on GaN are 2.3 eV for holes and 0.1 for electrons, against a measured 1.2 and 2.8 (Supardan and colleagues, 2019)."], "quench_ps": 14.1, "partly_crystallised": false, "density_g_cm3": 2.369, "optical_permittivity_zz": 2.257, "gap_ev": {"r2scan": 5.044, "hse06": 6.165, "dielectric_dependent_pbe0": 8.88, "dielectric_dependent_pbe0_with_vibrations": 8.524}, "cations": {"Mg": {"anions_around": 4.462, "median_bond_angstrom": 2.022}, "Si": {"anions_around": 4.0, "median_bond_angstrom": 1.618}}, "largest_force_left_ev_angstrom": 0.057, "structure_from_learned_potential": {"lattice_angstrom": [[11.889, 0.0, 0.0], [0.0, 11.889, 0.0], [0.0, 0.0, 11.889]], "sites_fractional": [["O", 0.9825, 0.6896, 0.7163], ["O", 0.1364, 0.1366, 0.1318], ["O", 0.1652, 0.872, 0.2808], ["O", 0.6964, 0.5055, 0.1721], ["Mg", 0.3345, 0.3643, 0.8106], ["O", 0.3966, 0.2771, 0.9378], ["Si", 0.2159, 0.915, 0.6252], ["O", 0.4018, 0.2256, 0.7095], ["Mg", 0.0697, 0.7384, 0.3592], ["O", 0.2797, 0.0545, 0.8791], ["O", 0.5145, 0.5658, 0.0681], ["O", 0.5062, 0.0088, 0.6436], ["Si", 0.6898, 0.544, 0.8213], ["O", 0.0942, 0.8867, 0.678], ["Si", 0.6321, 0.9771, 0.6851], ["O", 0.1851, 0.7298, 0.8007], ["Si", 0.8774, 0.427, 0.6778], ["Mg", 0.4533, 0.5707, 0.6701], ["Mg", 0.4963, 0.9682, 0.4795], ["Mg", 0.9819, 0.4578, 0.301], ["Si", 0.6918, 0.0902, 0.9166], ["O", 0.6656, 0.6536, 0.3416], ["Si", 0.1941, 0.1679, 0.5263], ["Si", 0.1165, 0.6243, 0.147], ["O", 0.9724, 0.0412, 0.9334], ["Si", 0.4351, 0.9626, 0.1751], ["Si", 0.0774, 0.2553, 0.1074], ["O", 0.9643, 0.0514, 0.2819], ["Mg", 0.7561, 0.5683, 0.4637], ["O", 0.187, 0.2883, 0.8082], ["O", 0.4459, 0.0618, 0.2725], ["Si", 0.5096, 0.2613, 0.0069], ["O", 0.7949, 0.7065, 0.1582], ["O", 0.6554, 0.0067, 0.8154], ["O", 0.5107, 0.3331, 0.5357], ["O", 0.2396, 0.0483, 0.5959], ["Si", 0.6963, 0.7193, 0.6471], ["Mg", 0.4479, 0.5061, 0.2119], ["O", 0.4023, 0.6816, 0.7936], ["O", 0.5573, 0.5188, 0.8018], ["O", 0.0102, 0.6985, 0.1051], ["O", 0.2839, 0.706, 0.355], ["Si", 0.0131, 0.9218, 0.9756], ["Si", 0.9347, 0.6655, 0.5917], ["O", 0.8354, 0.9625, 0.4363], ["O", 0.7855, 0.4583, 0.7721], ["O", 0.0847, 0.5898, 0.2741], ["O", 0.7903, 0.1774, 0.4453], ["O", 0.5814, 0.1611, 0.9486], ["O", 0.6221, 0.6278, 0.5757], ["O", 0.3466, 0.0032, 0.08], ["Si", 0.5611, 0.3724, 0.4167], ["Si", 0.0649, 0.7837, 0.7671], ["O", 0.0046, 0.3995, 0.7167], ["O", 0.031, 0.3172, 0.2186], ["O", 0.5081, 0.4866, 0.3656], ["O", 0.6232, 0.0342, 0.4185], ["O", 0.3625, 0.4297, 0.6612], ["O", 0.1452, 0.9268, 0.0134], ["O", 0.8515, 0.5566, 0.3218], ["Si", 0.5298, 0.1706, 0.2413], ["Si", 0.2426, 0.4483, 0.0454], ["O", 0.022, 0.6921, 0.4988], ["O", 0.823, 0.3241, 0.6077], ["Si", 0.878, 0.9516, 0.3081], ["O", 0.9758, 0.2455, 0.0126], ["Mg", 0.248, 0.2031, 0.9441], ["O", 0.456, 0.8173, 0.4447], ["O", 0.315, 0.8863, 0.7179], ["O", 0.652, 0.1269, 0.1996], ["O", 0.1381, 0.1355, 0.4074], ["O", 0.5611, 0.9372, 0.133], ["O", 0.1297, 0.5271, 0.0559], ["O", 0.7295, 0.0412, 0.614], ["O", 0.9211, 0.3419, 0.4076], ["O", 0.7214, 0.6677, 0.77], ["Si", 0.3938, 0.3093, 0.6042], ["Si", 0.3411, 0.7501, 0.4736], ["Si", 0.8089, 0.3086, 0.4737], ["Si", 0.9317, 0.1675, 0.91], ["O", 0.4697, 0.2259, 0.1331], ["O", 0.3126, 0.4552, 0.1583], ["Mg", 0.5321, 0.6523, 0.4367], ["Si", 0.68, 0.0041, 0.1468], ["O", 0.2291, 0.7051, 0.1445], ["Mg", 0.441, 0.5773, 0.9185], ["O", 0.5953, 0.3675, 0.023], ["Mg", 0.3767, 0.0685, 0.7348], ["O", 0.9857, 0.1988, 0.7905], ["O", 0.3081, 0.482, 0.9302], ["O", 0.5431, 0.2665, 0.3336], ["Mg", 0.1291, 0.0336, 0.259], ["Si", 0.7512, 0.6088, 0.2463], ["O", 0.3862, 0.6426, 0.5384], ["Si", 0.911, 0.7762, 0.1519], ["O", 0.7306, 0.0138, 0.0222], ["O", 0.1804, 0.3224, 0.0388], ["Si", 0.631, 0.4964, 0.0528], ["O", 0.7001, 0.3924, 0.4384], ["O", 0.3044, 0.2488, 0.5145], ["O", 0.0011, 0.8332, 0.8741], ["O", 0.332, 0.8414, 0.9293], ["Si", 0.0764, 0.2814, 0.7326], ["O", 0.7967, 0.1725, 0.8911], ["O", 0.3849, 0.8467, 0.2219], ["O", 0.6424, 0.8421, 0.6605], ["Si", 0.2733, 0.9571, 0.9734], ["O", 0.2423, 0.8342, 0.5202], ["Si", 0.7399, 0.053, 0.4782], ["Mg", 0.9943, 0.2065, 0.3435], ["O", 0.7113, 0.5465, 0.956], ["O", 0.1034, 0.2291, 0.6077], ["O", 0.7683, 0.9425, 0.2272], ["Si", 0.2656, 0.7881, 0.2458], ["O", 0.9362, 0.8247, 0.2829], ["O", 0.8841, 0.5333, 0.5866], ["O", 0.8124, 0.7281, 0.5717], ["O", 0.9249, 0.8857, 0.073], ["Si", 0.3125, 0.7787, 0.8093]]}, "structure_after_r2scan": {"lattice_angstrom": [[11.802, -0.12, -0.021], [-0.12, 11.732, -0.099], [-0.021, -0.099, 12.082]], "sites_fractional": [["O", 0.9748, 0.6908, 0.711], ["O", 0.1401, 0.1375, 0.1346], ["O", 0.1627, 0.8778, 0.288], ["O", 0.7005, 0.5022, 0.1617], ["Mg", 0.3377, 0.3631, 0.8154], ["O", 0.4013, 0.2767, 0.9451], ["Si", 0.2127, 0.912, 0.6266], ["O", 0.4061, 0.2266, 0.7142], ["Mg", 0.0679, 0.7388, 0.3587], ["O", 0.2808, 0.0536, 0.8804], ["O", 0.5188, 0.5536, 0.0593], ["O", 0.5084, 0.0094, 0.6524], ["Si", 0.6939, 0.5486, 0.816], ["O", 0.0905, 0.8889, 0.6821], ["Si", 0.6365, 0.98, 0.6879], ["O", 0.1801, 0.7268, 0.7947], ["Si", 0.8798, 0.4262, 0.6762], ["Mg", 0.4529, 0.5713, 0.6655], ["Mg", 0.4997, 0.9521, 0.4975], ["Mg", 0.9795, 0.46, 0.2997], ["Si", 0.691, 0.0858, 0.9244], ["O", 0.6596, 0.6484, 0.3362], ["Si", 0.1929, 0.1665, 0.532], ["Si", 0.1137, 0.628, 0.1443], ["O", 0.9719, 0.0411, 0.9312], ["Si", 0.4348, 0.9655, 0.1731], ["Si", 0.081, 0.2566, 0.1114], ["O", 0.9653, 0.0557, 0.285], ["Mg", 0.7537, 0.57, 0.4574], ["O", 0.187, 0.286, 0.813], ["O", 0.4428, 0.0803, 0.2515], ["Si", 0.5205, 0.2682, 0.0053], ["O", 0.7889, 0.7097, 0.1586], ["O", 0.6601, 0.0064, 0.8173], ["O", 0.5108, 0.3403, 0.5422], ["O", 0.2379, 0.0451, 0.5943], ["Si", 0.6937, 0.7187, 0.6388], ["Mg", 0.4617, 0.4696, 0.1991], ["O", 0.4009, 0.6809, 0.7873], ["O", 0.5599, 0.5218, 0.7985], ["O", 0.0037, 0.6968, 0.1039], ["O", 0.2728, 0.706, 0.3545], ["Si", 0.0105, 0.921, 0.9747], ["Si", 0.9327, 0.6639, 0.5865], ["O", 0.8367, 0.9625, 0.4375], ["O", 0.7879, 0.4596, 0.769], ["O", 0.0817, 0.5918, 0.2685], ["O", 0.782, 0.1767, 0.443], ["O", 0.5774, 0.1502, 0.9633], ["O", 0.6133, 0.6271, 0.5701], ["O", 0.3497, 0.9974, 0.0746], ["Si", 0.5621, 0.3692, 0.4229], ["Si", 0.0596, 0.7834, 0.7666], ["O", 0.0079, 0.4018, 0.7164], ["O", 0.0351, 0.3194, 0.2215], ["O", 0.508, 0.4749, 0.3604], ["O", 0.6195, 0.0194, 0.4236], ["O", 0.36, 0.4299, 0.6691], ["O", 0.1439, 0.9258, 0.01], ["O", 0.8487, 0.5585, 0.318], ["Si", 0.537, 0.1829, 0.237], ["Si", 0.2434, 0.4548, 0.0451], ["O", 0.0211, 0.6915, 0.4961], ["O", 0.8271, 0.3181, 0.6075], ["Si", 0.8784, 0.9538, 0.3104], ["O", 0.9778, 0.2454, 0.0187], ["Mg", 0.2481, 0.2027, 0.9478], ["O", 0.4498, 0.8071, 0.4488], ["O", 0.3135, 0.8863, 0.7175], ["O", 0.6546, 0.1302, 0.1941], ["O", 0.1382, 0.1391, 0.4122], ["O", 0.5611, 0.9315, 0.1387], ["O", 0.1296, 0.5322, 0.051], ["O", 0.7318, 0.0455, 0.6146], ["O", 0.9202, 0.344, 0.4082], ["O", 0.7242, 0.6709, 0.7591], ["Si", 0.3948, 0.3106, 0.6113], ["Si", 0.332, 0.7398, 0.4742], ["Si", 0.8089, 0.3079, 0.4753], ["Si", 0.9309, 0.1693, 0.9152], ["O", 0.4963, 0.2726, 0.1422], ["O", 0.3113, 0.4685, 0.1574], ["Mg", 0.5233, 0.6431, 0.4287], ["Si", 0.6805, 0.0021, 0.148], ["O", 0.224, 0.7161, 0.145], ["Mg", 0.4448, 0.5806, 0.9141], ["O", 0.6172, 0.3678, 0.9938], ["Mg", 0.3787, 0.0678, 0.7408], ["O", 0.9793, 0.2046, 0.7967], ["O", 0.3103, 0.4834, 0.9313], ["O", 0.5511, 0.2545, 0.3487], ["Mg", 0.1312, 0.039, 0.264], ["Si", 0.748, 0.608, 0.2426], ["O", 0.3751, 0.6284, 0.5322], ["Si", 0.9084, 0.7781, 0.1517], ["O", 0.7293, 0.0051, 0.0241], ["O", 0.1831, 0.3245, 0.0418], ["Si", 0.6413, 0.4984, 0.0397], ["O", 0.7014, 0.3946, 0.4449], ["O", 0.3049, 0.2486, 0.523], ["O", 0.9963, 0.8294, 0.8744], ["O", 0.3298, 0.8371, 0.9246], ["Si", 0.0755, 0.2815, 0.7372], ["O", 0.7941, 0.1745, 0.9038], ["O", 0.3818, 0.857, 0.2337], ["O", 0.6441, 0.8444, 0.6538], ["Si", 0.2729, 0.9537, 0.9704], ["O", 0.2363, 0.8246, 0.5264], ["Si", 0.7375, 0.0495, 0.4795], ["Mg", 0.9988, 0.2116, 0.3459], ["O", 0.7185, 0.5617, 0.9485], ["O", 0.1018, 0.2238, 0.6153], ["O", 0.7685, 0.9459, 0.2297], ["Si", 0.2619, 0.7934, 0.251], ["O", 0.9352, 0.8264, 0.2814], ["O", 0.8839, 0.5293, 0.5832], ["O", 0.8087, 0.7227, 0.5611], ["O", 0.9247, 0.8875, 0.0735], ["Si", 0.3094, 0.7762, 0.8046]]}, "run_times": ["r²SCAN and HSE06 on the channel's crystal in our DFT code (4 atoms): 11 s on 16 vCPUs (Intel Xeon).", "melt, quench and vibrations of the glass with PET-MAD, 6 runs (119 atoms): 2,478 to 2,575 s each on 4 vCPUs (AMD EPYC).", "r²SCAN relaxation of the glass in our DFT code, 6 runs (119 atoms): 84 to 289 s each on 16 vCPUs (AMD EPYC).", "levels of the glass in our DFT code, once with HSE06 and twice with dielectric-dependent PBE0, 6 runs (119 atoms): 257 to 471 s each on 16 vCPUs (AMD EPYC, Intel Xeon).", "melt and quench of the insulator on the channel with PET-MAD, 10 runs (304 atoms): 686 to 1,648 s each on 16 vCPUs (AMD EPYC, Intel Xeon).", "r²SCAN relaxation of the stack in our DFT code, 10 runs (394 atoms): 387 to 840 s each on 16 vCPUs (Intel Xeon)."]}